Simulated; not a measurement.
{"formula": "ScAlGe2", "space_group": "I4/mmm", "property": "relaxed structure and formation energy", "method": {"name": "r²SCAN", "program": "dft", "known_error": "On alloys and other crystals with few anions or none in our tests, it missed measured formation enthalpies by 0.05 eV per atom and volumes by 1.5% on average. Its competing phases and elements may have used any of our builds. Put on one zero, their energies agreed within 0.13 meV per atom in nine of ten, but about one magnetic run in fifty ended in another state."}, "notes": ["The hull is built from a list of measured and predicted phases of these elements, in the same method. Most of those were relaxed by a learned potential and then loosely by DFT, which in a few left the potential's cell as it was.", "In our tests the cohesive energies of 22 transition metals missed by 0.4 eV per atom on average, and a compound carries its elements' errors in proportion.", "The states at the Fermi level are averaged over about 0.1 eV.", "A label such as Ge1 counts that element's sites, in the structure's order.", "The formation energy is relative to hcp Sc (ferromagnetic in r²SCAN, unlike the real metal; the moments lower that metal by about 40 meV per Sc atom), fcc Al and diamond Ge.", "Our list of phases has no other structure of this formula, so none was compared."], "structure": {"cell": {"a": 3.915, "c": 18.455}, "sites": [["Sc", "4e", 0, 0, 0.1148], ["Al", "4d", 0, 0.5, 0.25], ["Ge", "4c", 0, 0.5, 0], ["Ge", "4e", 0, 0, 0.3486]], "relaxed_in": "r²SCAN", "before_relaxation": {"source": "a calculated one from the Alexandria database", "space_group": "I4/mmm", "cell": {"a": 3.969, "c": 18.165}, "sites": [["Sc", "4e", 0, 0, 0.1162], ["Al", "4d", 0, 0.5, 0.25], ["Ge", "4c", 0, 0.5, 0], ["Ge", "4e", 0, 0, 0.3549]]}}, "values": {"formation_energy_eV_per_atom": -0.384, "energy_above_hull_meV_per_atom": 95, "cohesive_energy_eV_per_atom": 4.23, "band_gap_eV": 0.0, "states_at_fermi_level_per_eV_per_atom": 0.3, "unenhanced_sommerfeld_coefficient_mJ_per_K2_per_mol_of_atoms": 0.71, "density_g_per_cm3": 5.1, "volume_Å3_per_atom": 17.68, "magnetic_order": "none", "dimensions_of_bonding": 3, "is_polar": false, "nearest_neighbours_Å": {"Al–Ge": 2.67, "Ge–Ge": 2.77, "Sc–Ge": 2.85}, "neighbours": {"Sc": "8 Ge (4 at 2.85 and 4 at 2.88 Å) and 4 Al at 3.17 Å [distorted cuboctahedron]", "Al": "4 Ge at 2.67 Å, 4 Al at 2.77 Å and 4 Sc at 3.17 Å [cuboctahedron]", "Ge1": "4 Ge at 2.77 Å and 4 Sc at 2.88 Å", "Ge2": "4 Al at 2.67 Å and 4 Sc at 2.85 Å"}, "shortest_distances_of_other_pairs_Å": {"Sc–Sc": 3.92}, "lowest_mixture_of_other_formulas": [{"formula": "ScAlGe", "space_group": "Cmcm", "share_of_atoms": 0.75, "formation_energy_eV_per_atom": -0.639, "structure_is_from": "the Materials Project"}, {"formula": "Ge", "share_of_atoms": 0.25}], "energy_above_that_mixture_meV_per_atom": 95}, "notes_on_the_results": {"notes": ["DFT reaches this structure both by itself and after a learned potential has taken the relaxation's first steps. No distortion of lower symmetry was looked for, except any that an order of spins or orbitals brings, so the crystal may be unstable against one.", "No lower state came from starting with parallel or opposed spins."]}, "run_times": {"relaxation_and_ground_state": ["The learned potential PET-MAD, first guess at the structure, which DFT may not use (8 atoms): 12 s on 4 vCPUs (Intel Xeon).", "r²SCAN single point, 10 runs: from 6 s (8 atoms, 243 k-points, light settings) to 18 s (16 atoms, 128 k-points, spin-polarised, light settings) on 4 vCPUs, summing to 1.7 min.", "r²SCAN single point, 3 runs (16 atoms, spin-polarised, light settings): from 8 s (128 k-points) to 14 s (196 k-points) on 16 vCPUs (AMD EPYC), summing to 33 s.", "r²SCAN relaxation, 2 runs (8 atoms, 6 steps): 14 s (100 k-points) and 15 s (256 k-points) on 4 vCPUs (AMD EPYC).", "r²SCAN relaxation (8 atoms, 675 k-points, 6 steps): 10 s on 16 vCPUs (AMD EPYC).", "r²SCAN single point with band energies (8 atoms, 400 k-points, bands at 157 k-points): 18 s on 4 vCPUs (Intel Xeon).", "Together these used 22 vCPU-minutes."]}}